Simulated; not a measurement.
{"formula": "NaFeAs", "space_group": "P4/nmm", "property": "orbital make-up of the electronic states", "method": {"name": "r²SCAN, with Löwdin's projections of the states", "program": "our DFT code", "known_error": "In our tests on 61 crystals, our DFT code and VASP agreed within 0.05 eV on a centre and 1 point on a share nine times in ten, but another choice of orbitals often changes a share by 10 to 60% of itself, and typically moves a centre by 0.1 eV, or by 0.3 for an early metal's d and 0.7 for a metal's p."}, "notes": ["Our DFT code projects the states on free atoms' orbitals, made orthogonal by Löwdin's method, and our own script averages over energy, so counts and shares are approximate.", "A shell's centre is the mean energy of the middle 80% of its filled states, over all its element's atoms, and its marks are the means around their 10% and 90% points. Its count includes its share of the bonds, so a formally empty shell has one too.", "Energies are from the valence-band top, and states are counted down to −12 eV, or −17 for As 4s and As 4p. A shell may have gaps between its marks, so its centre is a mean and needn't be a level. Weight in a distant band can pull a mark far out, and the centre too.", "The shares of the highest filled and the lowest empty state are means over any states that are degenerate with them. Those within 0.3 eV can differ, since a flatter band nearby can outweigh that state.", "The rest of the states lies in shells that aren't named, such as most elements' outer s, or in no orbital, as between the atoms. Most metals' empty p shells aren't projected on, so their neighbours' counts and shares take in part of that weight.", "The remaining notes are on the crystal's structure and ground state.", "In square sheets of Fe in tetrahedra, r²SCAN gives moments that are too large, and often a gap. Real crystals with such sheets are mostly metals, with smaller moments or, as in FeSe and LiFeAs, no magnetic order.", "r²SCAN can choose the wrong magnetic order, or give one to a crystal that really has none."], "caution": "The crystal's structure or ground state is in some doubt; see the notes after the results.", "structure": {"origin_choice": 2, "cell": {"a": 4.044, "c": 6.919}, "sites": [["Na", "2c", 0.25, 0.25, 0.3514], ["Fe", "2a", 0.75, 0.25, 0], ["As", "2c", 0.25, 0.25, 0.7939]], "relaxed_in": "r²SCAN", "starting_structure": "a calculated one from the Materials Project"}, "values": {"filled_shells": {"Fe 3d": {"electrons_per_atom": 6.7, "centre_eV": -2.97, "lower_mark_eV": -4.7, "upper_mark_eV": -0.7}, "As 4s": {"electrons_per_atom": 1.7, "centre_eV": -11.33, "lower_mark_eV": -12.0, "upper_mark_eV": -8.0}, "As 4p": {"electrons_per_atom": 4.4, "centre_eV": -3.21, "lower_mark_eV": -5.1, "upper_mark_eV": -1.1}}, "shares_within_0.3_eV_of_the_valence_band_top_percent": {"Fe 3d": 67, "As 4p": 21, "As 4s": 2, "the rest": 10}, "shares_within_0.3_eV_of_the_conduction_band_bottom_percent": {"Fe 3d": 74, "As 4p": 8, "As 4s": 1, "the rest": 17}, "shares_of_the_highest_filled_state_percent": {"Fe 3d": 52, "As 4p": 37, "As 4s": 2, "the rest": 9}, "shares_of_the_lowest_empty_state_percent": {"Fe 3d": 57, "As 4p": 9, "As 4s": 2, "the rest": 31}}, "ground_state": {"method": "r²SCAN", "program": "our DFT code", "energy_above_hull_meV_per_atom": 0, "magnetic_order": "antiferromagnetic"}, "notes_on_the_results": {"notes": ["The remaining notes are on the crystal's structure and ground state.", "Learned potentials relaxed some other structures of this formula and put them higher, and DFT didn't calculate them, so one may still be lower.", "In its magnetic order, a distortion strains the crystal by up to 1.6%, which is averaged out in the structure that is given."]}, "run_times": {"this_property": ["Our DFT code, r²SCAN single point with density of states (12 atoms, 6×6×6 k-mesh, 11×11×11 k-mesh for the density of states, spin-polarised): 52 s on 16 vCPUs (AMD EPYC)."]}}